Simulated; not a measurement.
{"formula": "Zr", "space_group": "P6_3/mmc", "property": "dilute substitutional solute", "of": {"solute": "Pd"}, "method": {"name": "r²SCAN supercell, relaxed in a fixed cell and corrected for its strain", "program": "dft", "known_error": "In pure non-magnetic metals, plain r²SCAN missed 22 measured heats of solution by 0.13 eV on average and up to 0.5, 32 changes of volume by 0.6 Å³ and up to 3.8, with transition metals' the worst, and 18 bindings with a vacancy by 0.07 eV and up to 0.2, and all three heats at saturation were 0.3 to 0.7 eV too high."}, "notes": ["Those differ slightly, which adds to the error of any difference between the runs, and can by itself fail a check.", "One atom of Pd took the place of one of Zr in a supercell of 48 atoms that repeats every 10.3 Å, and the atoms were relaxed in the fixed cell.", "No site between the atoms was calculated. Each relaxation kept its starting symmetry, so a lower form with less would have been missed. Zero-point motion and the entropy of vibrations are left out."], "caution": "Some of these results are doubtful; see the notes after them.", "structure": {"cell": {"a": 3.246, "c": 5.153}, "sites": [["Zr", "2c", "1/3", "2/3", 0.25]], "relaxed_in": "r²SCAN", "starting_structure": "a measured one from the Crystallography Open Database"}, "values": {"replaces": "Zr", "heat_of_solution_from_its_element_eV": -0.53, "heat_of_solution_at_saturation_eV": 0.94, "change_of_volume_Å3_per_solute_atom": -12.2, "strongest_binding_with_a_neighbouring_vacancy_eV": 0.17}, "ground_state": {"method": "r²SCAN", "program": "dft", "energy_above_hull_meV_per_atom": 12, "magnetic_order": "none"}, "notes_on_the_results": {"notes": ["Its heat of solution is −0.53 eV, counted from fcc Pd (space group Fm-3m, ferromagnetic in r²SCAN, unlike the real metal; the moments lower it by about 10 meV per atom), so dissolving it gives off heat. At saturation the heat is 0.94 eV, with a chemical potential, counted from the element at 0 K, of −1.47 eV for Pd, in equilibrium with solid Zr₂Pd from the Materials Project. The higher that is, the less dissolves.", "Relaxing moves the nearest atoms: 12 Zr by 0.05 Å inwards on average. By the cell's stress and the host's bulk modulus, each atom of Pd would shrink the crystal by 12.2 Å³, or 52% of a mean atom's volume. For the fixed cell's strain, 0.03 eV has been taken off its energy there. The Pd has next to no moment.", "Its binding energy with a vacancy of Zr at 3.19 Å is 0.17 eV, so they attract. There the Pd moves 0.08 Å away from the empty site. With other neighbours it is 0.02 eV for Zr at 3.25 Å. Each is counted from the solute and the vacancy in cells of their own, with every cell corrected for its strain.", "With the vacancy, the cell has a net moment of 0.5 μB, which the real crystal may lack, and the binding energy is that of this magnetic state.", "The remaining notes are on the crystal's structure and ground state.", "r²SCAN puts another form of this element lower, and its energy above the hull is measured from that."]}, "run_times": {"this_property": ["Choice of a supercell: 3 s on 16 vCPUs (AMD EPYC).", "r²SCAN single point, 3 runs (2 atoms, 3,600 k-points): 5 to 8 s each on 4 vCPUs (AMD EPYC), summing to 20 s.", "r²SCAN single point, 9 runs: from 63 s (48 atoms, 3×3×3 k-mesh, spin-polarised) to 3.4 min (47 atoms, 150 k-points) on 16 vCPUs (AMD EPYC), summing to 21 min.", "r²SCAN relaxation in a fixed cell, 9 runs (3×3×3 k-mesh): from 42 s (48 atoms, 4 steps) to 4.2 min (47 atoms, spin-polarised, 5 steps) on 16 vCPUs (AMD EPYC), summing to 14 min.", "r²SCAN single point (47 atoms, 150 k-points, spin-polarised): 66 min on 16 vCPUs (AMD EPYC).", "Together these used 27 vCPU-hours.", "Its runs, timed or not, include those on the perfect crystal, but not any shared ones behind its elements' energies and its competing phases."]}}